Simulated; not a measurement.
{"formula": "In3AlO6", "space_group": "R-3", "property": "point defect", "of": {"defect": "Co on In's site"}, "method": {"name": "HSE06 supercell at one k-point, with the atoms held where r²SCAN left them after a search in PBEsol, and corrected for its size", "program": "VASP 6.6.1, with our DFT code for the band gap and the permittivities, and pydefect 0.10.1 for the correction", "known_error": "Twelve levels of V to Ni in five semiconductors, none an oxide or halide, lay 0.2 eV too near the valence band on average and up to 0.75."}, "notes": ["Charges from +4 to −2 were calculated, in a supercell of 80 atoms whose images lie 10.5 Å apart. There, at one mean-value k-point, away from Γ, VASP relaxed 37 defect structures with PBEsol, and then, with r²SCAN, the best at each charge that the defect held. A relaxation stops, often at its first step in the second functional, once it is predicted to gain under 4 meV more in the first or 8 meV in the second, and that gain is counted. One that runs out of steps may have up to 50 meV left. The size correction (after Kumagai and Oba) uses a static permittivity of 10.0 to 11.1 by axis.", "An electron that might trap itself beside it wasn't sought. Only the nearest neighbours are listed, so longer bonds may be left out.", "The remaining notes are on the crystal's structure and ground state.", "The gap of an oxide of Zn, Cd, In or tetravalent Sn in r²SCAN is often half the real one."], "caution": "Some of these results are doubtful; see the notes after them.", "values": {"host_band_gap_eV": 3.34, "stable_charges": [2, 1, 0, -1], "transition_levels": [{"charges": "+2/+1", "above_valence_band_eV": 0.01, "below_conduction_band_eV": 3.33}, {"charges": "+1/0", "above_valence_band_eV": 0.39, "below_conduction_band_eV": 2.95}, {"charges": "0/-1", "above_valence_band_eV": 1.9, "below_conduction_band_eV": 1.43}]}, "structure": {"cell": {"a": 8.851, "c": 10.459}, "sites": [["In", "18f", 0.0422, 0.267, 0.2066], ["Al", "3a", 0, 0, 0], ["Al", "3b", 0, 0, 0.5], ["O", "18f", 0.0246, 0.1979, 0.4031], ["O", "18f", 0.0265, 0.1829, 0.8877]], "relaxed_in": "r²SCAN", "starting_structure": "a calculated one from the Alexandria database"}, "ground_state": {"method": "r²SCAN", "program": "our DFT code", "energy_above_hull_meV_per_atom": 25, "magnetic_order": "none"}, "notes_on_the_results": {"notes": ["VASP then ran HSE06 on six of the defect's structures and on the perfect cell, with the atoms held. Those are the states that were stable in r²SCAN or might become so, with any other spin that lay lowest in PBEsol but that neither of the two could hold, and the hybrid hasn't tested any other charge. The valence-band top is the perfect cell's highest level, moved by r²SCAN's step from its k-point to the true top, and the gap of 3.3 eV is HSE06's by our DFT code.", "As the Fermi level rises through the gap, the defect's charge goes from +2 to +1, then 0, then −1. (+2/+1) lies 0.01 eV above the valence-band top and 3.33 eV below the conduction-band bottom. (+1/0) lies 0.39 eV above the valence-band top and 2.95 eV below the conduction-band bottom. (0/−1) lies 1.90 eV above the valence-band top and 1.43 eV below the conduction-band bottom.", "Counting from the valence-band top, the study from r²SCAN's energies, in the same gap, has (+2/+1) at 0.63 eV; (+1/0) at 1.21 eV; (0/−1) at 2.42 eV.", "At a charge of 0, with four unpaired electrons and 80% of the atoms' spin on one Co, it has 6 O at 1.87 to 2.36 Å, where In had 6 O at 2.13 to 2.26 Å. At a charge of −1, with three unpaired electrons and 93% of the atoms' spin on one Co, it has 6 O at 2.07 to 2.30 Å, where In had 6 O at 2.13 to 2.26 Å. At a charge of +1, with one unpaired electron and 77% of the atoms' spin on one Co, it has 6 O at 1.90 to 2.05 Å, where In had 6 O at 2.13 to 2.26 Å. At a charge of +2, with two unpaired electrons and 67% of the atoms' spin on one Co, it has 6 O at 1.76 to 2.02 Å, where In had 6 O at 2.13 to 2.26 Å.", "In HSE06 some of the charge is in a band at a charge of +4 and −2, so those are left out.", "Where Co has a partly filled d or f shell, its levels are less sure, since its structures and spins come from semilocal functionals, and a hybrid too can misplace such a shell. That near the valence-band top, and at so high a charge, (+2/+1) may not lie in the gap at all, given the error of the correction for the cell's size.", "In r²SCAN another spin lay about as low at a charge of +1. The hybrid may not have been run with that spin, so such a charge may be more stable than it seems here.", "HSE06 often makes so wide a gap too narrow, by a few tenths of an eV or, in the widest, by over 2 eV, so levels may lie further from one edge or both than is given, and one just inside the true gap may be missed."]}, "run_times": {"this_property": ["Our DFT code, r²SCAN single point (20 atoms, 54 k-points): 8 s on 4 vCPUs (AMD EPYC).", "Our DFT code, HSE06 single point with band energies (20 atoms, 54 k-points, bands at 2 k-points): 81 s on 16 vCPUs (AMD EPYC).", "Our DFT code, r²SCAN single point with band energies (20 atoms, 81 k-points, bands at 4 k-points): 9 s on 4 vCPUs (AMD EPYC).", "Our DFT code, r²SCAN DFPT Γ-point phonons, permittivity and Born charges with their ground state (20 atoms, 81 k-points, further k-points of its own for the field's response): 68 s on 16 vCPUs (AMD EPYC).", "pydefect, finite-size charge corrections, 48 runs: 2 to 3 s each on 4 vCPUs, summing to 2.0 min.", "Its runs, timed or not, include those on the perfect crystal, and the semilocal search for the defect's structures."]}}